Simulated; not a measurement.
{"formula": "V4InC2S", "space_group": "P-6m2", "property": "magnetic moments under pressure", "method": {"name": "r²SCAN, from cells of slightly less and more volume with the shape and atoms relaxed, at 0 K", "program": "dft", "known_error": "In our tests of r²SCAN on three strongly magnetic metals, the net moment's fall with pressure was within 12% of the measured one in two of them, but three times too small in YFe₂, and in 29 crystals whose d ln m/d ln V was 1 or more, another meta-GGA found no magnetic order in half, and typically differed by a factor of two in the rest."}, "caution": "The crystal's structure or ground state is in some doubt; see the notes after the results.", "structure": {"cell": {"a": 3.058, "c": 12.057}, "sites": [["V", "2g", 0, 0, 0.3653], ["V", "2h", "1/3", "2/3", 0.1933], ["In", "1a", 0, 0, 0], ["C", "2i", "2/3", "1/3", 0.2737], ["S", "1d", "1/3", "2/3", 0.5]], "relaxed_in": "r²SCAN", "starting_structure": "a calculated one from the Open Quantum Materials Database"}, "values": {"log_moment_slope_with_log_volume": null, "hydrostatic_bulk_modulus_GPa": 177}, "ground_state": {"method": "r²SCAN", "program": "dft", "energy_above_hull_meV_per_atom": 64, "magnetic_order": "ferromagnetic", "kind_of_order_is_decided_in_this_method": false}, "notes_on_the_results": {"notes": ["With 2% less and more volume (steps of 0.02 in ln V), and the shape and atoms relaxed, in the same magnetic order, the pressure changes by +3.77 and −3.33 GPa, which is a bulk modulus of 177 GPa. Each 1% of volume changes a by 0.36% and c by 0.28%.", "The moments are too weak for a slope, at 0.040 μB per atom. From the squeezed cell to the stretched one, the integral of the spin density's size is 0.035, 0.040 and 0.076 μB per atom.", "The remaining notes are on the crystal's structure and ground state.", "The magnetic order is undecided, since the lowest states are too close to rank with confidence. DFT often gives a metal weak moments that the real one lacks, so this one's may not be real."]}, "run_times": {"this_property": ["r²SCAN relaxation in a fixed cell, 5 runs (8 atoms, 1,024 k-points, spin-polarised): from 18 s to 37 s (both of those: 3 steps) on 16 vCPUs, summing to 2.3 min."]}}